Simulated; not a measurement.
{"formula": "Ba3Mn2ScO9", "space_group": "P6_3/mmc", "property": "phonon spectrum", "method": {"name": "harmonic phonons by finite displacements in r²SCAN+U", "program": "The DFT code for the forces and phonopy 4.13 for the interpolation, with our own scripts for the force constants and sums"}, "notes": ["The force constants are from frozen waves at 4 distinct wavevectors, on a superlattice that is at least 11 Å across.", "The electrons are smeared by 0.15 eV, which weakens any anomaly that comes from the Fermi surface.", "The sums over the modes are given whether or not the crystal survives to each temperature, and leave out anharmonicity, thermal expansion, the electrons' part and the spins' part.", "The k-points can move a metal's low modes far: in our tests a denser mesh raised one by half in one metal, and made a large imaginary one real in another.", "An instability that the Fermi surface causes between the calculated wavevectors could be missed, as could a weak one to a uniform strain.", "The Debye temperature is that of a Debye spectrum with the same mean frequency, and can lie far from the usual one, which rests on the sound waves.", "The dispersion's lines are in the reciprocal axes of the conventional cell, and run from Γ up to the wave that doubles the primitive cell. A point with * is interpolated, which is least sure for the lowest branches, and can make a real mode imaginary.", "The remaining notes are on the crystal's structure and ground state.", "r²SCAN+U can choose the wrong magnetic order, or give one to a crystal that really has none."], "caution": "Some of these results are doubtful; see the notes after them.", "structure": {"cell": {"a": 5.737, "c": 13.977}, "sites": [["Ba", "2b", 0, 0, 0.25], ["Ba", "4f", "1/3", "2/3", 0.0921], ["Mn", "4f", "1/3", "2/3", 0.6575], ["Sc", "2a", 0, 0, 0], ["O", "6h", 0.5218, 0.0436, 0.25], ["O", "12k", 0.1738, 0.3476, 0.5853]], "relaxed_in": "r²SCAN+U (U = 1.7 eV on Mn)", "starting_structure": "a guess, made by putting other elements into another crystal's structure, and relaxing or resizing it with learned potentials"}, "values": {"has_imaginary_modes": null, "highest_frequency_cm-1": null, "optical_frequencies_at_gamma_cm-1": null, "frequencies_at_zone_boundary_cm-1": null, "dispersion_cm-1": null, "density_of_states": null, "mean_frequency_cm-1": null, "mean_frequency_by_element_cm-1": null, "debye_temperature_of_the_mean_frequency_K": null, "widest_gap_cm-1": null, "branch_groups": null, "zero_point_energy_meV_per_atom": null, "vibrational_free_energy_meV_per_atom": null, "vibrational_entropy_J_per_K_mol_atoms": null, "isochoric_heat_capacity_J_per_K_mol_atoms": null, "isochoric_specific_heat_at_298_K_J_per_g_K": null, "mean_on_site_force_constant_N_per_m": null, "rms_displacement_along_one_axis_at_298_K_Å": null, "rms_displacement_along_one_axis_at_0_K_Å": null, "rms_displacement_by_axis_at_298_K_Å": null}, "ground_state": {"method": "r²SCAN+U", "program": "dft", "energy_above_hull_meV_per_atom": 4, "magnetic_order": "ferromagnetic"}, "notes_on_the_results": {"notes": ["Those differ slightly, which adds to the error of any difference between the runs, and can by itself fail a check.", "Harmonic force constants are symmetric, but those from this crystal's frozen waves depart from that by up to 0.78 eV/Å², where under 0.01 is usual. So the waves' forces are unsound, perhaps because the electrons didn't keep one state as the atoms moved, and they don't show whether the crystal would distort. None of the spectrum's numbers counts as a value.", "The mode of 37 cm⁻¹ at A is within the calculation's noise of zero, and so might be imaginary.", "The zone's boundary is listed only where a wave doubles the cell. The softest mode there has 62% of its kinetic energy on Ba, 18% on O and 14% on Mn, and moves the atoms mostly perpendicular to c.", "A mode at Γ or on the zone's boundary is too soft, beside the calculation's noise, to be sure of its frequency or that it's real, so the displacements are unsettled and may be far off, and the sums at 50 to 200 K are less sure than the rest.", "It's calculated as a metal, without LO–TO splitting, so if the real crystal has a gap, the top of each band of modes may be too low.", "The forces are those of its calculated ferromagnetic order at 0 K.", "The remaining notes are on the crystal's structure and ground state.", "The ground state's Fermi level lies about 0.4 eV below a gap of about 2.6 eV, with 2 holes between them for every 30 atoms.", "The crystal comes out as a metal with its U, which suits insulators: a U favours moments, and an order of charges or orbitals that would open a gap can be missed."], "on_the_method": {"known_error": "This calculation's forces are unsound, so the errors that the method had in our tests don't apply to it."}}, "run_times": {"this_property": ["r²SCAN+U single point, 49 runs (spin-polarised): from 98 s (30 atoms, 192 k-points) to 34 min (60 atoms, 96 k-points) on 16 vCPUs (AMD EPYC), summing to 15 h.", "r²SCAN+U single point (60 atoms, 96 k-points, spin-polarised): 33 min on 16 vCPUs (AMD EPYC).", "phonopy, phonon spectrum and thermal properties from given force constants (30 atoms): 3 s on 4 vCPUs (AMD EPYC).", "phonopy, phonon density of states from given force constants (30 atoms): 2 s on 4 vCPUs (AMD EPYC).", "phonopy, phonon dispersion from given force constants (30 atoms): 2 s on 4 vCPUs (AMD EPYC).", "Together these used 252 vCPU-hours."]}}